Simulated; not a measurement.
{"formula": "CuGaSnSe4", "space_group": "I-4", "property": "Seebeck coefficient against doping and temperature", "of": {"carriers": "holes"}, "method": {"name": "Boltzmann equation at a constant relaxation time, on r²SCAN's bands with spin–orbit coupling and without rVV10", "program": "The DFT code and BoltzTraP2 26.3.1", "known_error": "In our tests on 18 doped crystals with gaps under 1 eV in r²SCAN, it missed 76 measured coefficients by 24 μV/K in the median, and nine in ten by under 100."}, "notes": ["BoltzTraP2 interpolated the bands from 266 k-points that symmetry leaves distinct, and misses further points near the edges by about 1 meV.", "Each mass is that of one parabolic band with as many holes and the same conductivity or Seebeck coefficient. Those are of the holes alone, and count the undoped crystal's own among them.", "The values without an axis are for grains of all orientations side by side.", "While one sign of carrier conducts, the coefficient depends on how the relaxation time changes with energy, and not on its length. The second set of values has scattering in proportion to the density of states, which in doped crystals missed measurements by more, nearly always falling short, and sometimes had the wrong sign.", "Doping only moves the Fermi level in the static crystal's bands, which is crude at 10²¹ per cm³. Phonon drag and polarons are left out, and whether the crystal can be so doped or so heated isn't calculated.", "The remaining notes are on the crystal's structure and ground state.", "r²SCAN+rVV10 puts Cu's and Ag's filled d levels too high, so such a compound's gap is typically 0.6 to 1.1 eV too narrow, and can close."], "caution": "Some of these results are doubtful; see the notes after them.", "values": {"net_doping_per_cm3": [1e+18, 1e+19, 1e+20, 1e+21], "seebeck_coefficient_microvolt_per_K": {"300 K": [560, 364, 188, 78], "600 K": [681, 489, 298, 139], "900 K": [52, 530, 359, 179]}, "seebeck_coefficient_with_scattering_by_density_of_states_microvolt_per_K": {"300 K": [471, 278, 112, 29], "600 K": [402, 389, 203, 64], "900 K": [-419, -27, 257, 99]}, "seebeck_coefficient_by_axis_microvolt_per_K": {"a": {"300 K": [559, 364, 187, 80], "600 K": [681, 490, 298, 141], "900 K": [3, 528, 361, 181]}, "c": {"300 K": [561, 366, 190, 75], "600 K": [681, 487, 295, 135], "900 K": [184, 534, 355, 174]}}, "conductivity_over_relaxation_time_1e18_per_ohm_m_s": {"300 K": [0.03, 0.3, 2.9, 25], "600 K": [0.027, 0.26, 2.6, 23], "900 K": [0.064, 0.23, 2.3, 21]}, "conductivity_over_relaxation_time_by_axis_1e18_per_ohm_m_s": {"a": {"300 K": [0.03, 0.3, 2.9, 25], "600 K": [0.027, 0.27, 2.6, 24], "900 K": [0.07, 0.24, 2.3, 21]}, "c": {"300 K": [0.029, 0.29, 2.8, 25], "600 K": [0.026, 0.26, 2.6, 23], "900 K": [0.052, 0.23, 2.2, 20]}}, "undoped_seebeck_coefficient_microvolt_per_K": {"600 K": -411, "900 K": -262}, "undoped_seebeck_coefficient_with_scattering_by_density_of_states_microvolt_per_K": {"600 K": -585, "900 K": -377}, "undoped_seebeck_coefficient_by_axis_microvolt_per_K": {"a": {"600 K": -439, "900 K": -295}, "c": {"600 K": -332, "900 K": -155}}, "undoped_conductivity_over_relaxation_time_1e18_per_ohm_m_s": {"600 K": 0.0042, "900 K": 0.082}, "undoped_conductivity_over_relaxation_time_by_axis_1e18_per_ohm_m_s": {"a": {"600 K": 0.0047, "900 K": 0.094}, "c": {"600 K": 0.0033, "900 K": 0.06}}, "undoped_carriers_of_each_sign_per_cm3": {"600 K": 2.5e+16, "900 K": 6.7e+17}, "fermi_level_below_the_valence_band_top_eV": {"300 K": [-0.09, -0.03, 0.04, 0.17], "600 K": [-0.26, -0.14, -0.02, 0.15], "900 K": [-0.44, -0.28, -0.1, 0.11]}, "conductivity_mass_in_electron_masses": {"300 K": [0.94, 0.94, 0.98, 1.1], "600 K": [1.1, 1.1, 1.1, 1.2], "900 K": [1.2, 1.2, 1.2, 1.4]}, "seebeck_mass_in_electron_masses": {"300 K": [1.7, 1.7, 1.9, 2.7], "600 K": [2.2, 2.2, 2.3, 2.7], "900 K": [2.5, 2.5, 2.5, 2.7]}, "highest_power_factor_over_relaxation_time_1e10_W_per_m_K2_s": {"300 K": 15, "600 K": 45, "900 K": 66}, "doping_at_that_power_factor_per_cm3": {"300 K": 1e+21, "600 K": 1e+21, "900 K": 1e+21}, "seebeck_coefficient_at_that_power_factor_microvolt_per_K": {"300 K": 78, "600 K": 139, "900 K": 179}, "with_a_coefficient_of_at_least_100_microvolt_per_K": {"highest_power_factor_over_relaxation_time_1e10_W_per_m_K2_s": {"300 K": 14}, "doping_at_that_power_factor_per_cm3": {"300 K": 5e+20}, "seebeck_coefficient_at_that_power_factor_microvolt_per_K": {"300 K": 101}}, "gap_of_these_bands_eV": 0.73}, "structure": {"cell": {"a": 5.562, "c": 11.108}, "sites": [["Cu", "2a", 0, 0, 0], ["Ga", "2b", 0, 0, 0.5], ["Sn", "2c", 0, 0.5, 0.25], ["Se", "8g", 0.2249, 0.2737, 0.8746]], "relaxed_in": "r²SCAN+rVV10", "starting_structure": "a calculated one from the Materials Project"}, "ground_state": {"method": "r²SCAN+rVV10", "program": "dft", "energy_above_hull_meV_per_atom": 12, "magnetic_order": "none"}, "notes_on_the_results": {"notes": ["The undoped crystal's own electrons and holes change the coefficient by 10 μV/K or more up to 10¹⁹ per cm³ at 900 K, and the second set's often at heavier doping and lower temperature too. Those values hang on the gap, and on giving electrons and holes the same relaxation time. r²SCAN usually makes a gap too narrow. HSE06 gives these bands a gap of 1.31 eV.", "The bands have a gap of 0.73 eV, against a gap of 0.79 eV without spin–orbit coupling.", "Within 0.3 eV of their top, the valence bands have maxima at Γ (one valley, shared by 2 bands) and at Γ (one valley, 0.20 eV lower).", "The undoped values hang on the gap, and the coefficient above all on the assumption that electrons and holes have the same relaxation time. At 600 K they hold only for a perfect crystal, since a real one's defects can outnumber so few carriers. At 300 K the gap is too wide for the sums to give them.", "The highest power factor is sought among the dopings of 10¹⁷ to 10²¹ per cm³ that give the coefficient the carriers' own sign, and leave the Fermi level within 0.5 eV of the gap. At 300, 600 and 900 K it is still rising at one of those limits. At 300 K its coefficient is under 100 μV/K in size, so the carriers' own conduction of heat would leave a poor thermoelectric."]}, "run_times": {"this_property": ["r²SCAN single point, 2 runs (7 atoms): 9 s (4×4×4 k-mesh) and 17 s (245 k-points) on 4 vCPUs (AMD EPYC).", "r²SCAN single point with band energies, 2 runs (7 atoms, 128 k-points): 12 s (bands at 3 k-points) and 30 s (bands at 126 k-points) on 4 vCPUs (AMD EPYC).", "r²SCAN+SOC single point with band energies, 4 runs (7 atoms, 128 k-points): from 17 s (bands at 7 k-points) to 67 s (bands at 140 k-points) on 16 vCPUs (Intel Xeon), summing to 2.5 min.", "BoltzTraP2, band interpolation and Boltzmann transport (7 atoms, 10 bands, 266 irreducible k-points): 15 s on 4 vCPUs (AMD EPYC).", "BoltzTraP2, band interpolation and search for valleys (7 atoms, 10 bands, 266 irreducible k-points): 11 s on 4 vCPUs (AMD EPYC).", "Together these used 45 vCPU-minutes."]}}